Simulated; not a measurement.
{"film": "Al3Ta", "face": "Al₃Ta(110)", "precursor": "Ta(CH3)3Cl2", "co_reactants": ["AlCl3", "H2"], "about": "A calculated cycle of thermal atomic layer deposition (ALD), in growth on one face of the film itself, so it says nothing of nucleation on another material. Its values are calculated, and use a measurement only where they say so. The precursor and the process may never have been tried, and volatility wasn't calculated. * marks an adsorbed species, (g) a gas and (s) a solid. Formulas show which atoms are joined, and no multiple bonds.", "caveat": "In rev-vdW-DF2's tests of this slab with Cl, CO and an adatom, a finer k-mesh than the energies' moved an energy of adsorption by up to 0.01 eV (0.7%), a wider cell (where the site was the same) by 0.01 eV (0.6%), and more held layers by 0.04 eV (2.3%), where the percentages are of those energies' mean size.", "series": ["Thermal ALD on Al₃Ta(110) with AlCl3 and then H2, in which the metal's precursor changes", "Thermal ALD on Al₃Ta(110) from Ta(CH3)3Cl2, in which the co-reactant changes", "Thermal ALD from Ta(CH3)3Cl2 and AlCl3 and then H2, in which the film or its face changes"], "conditions": "Ta(CH3)3Cl2 at 10 Pa for 2 s, then AlCl3 at 100 Pa for 10 s, then H2 at 100 Pa for 10 s, each followed by 5 s in vacuum. Single AlCl3 units are in equilibrium with larger molecules, which are taken to land as such units with no barrier.", "method": {"slab": "The slab was cut from the crystal at rev-vdW-DF2's lattice (a = 3.846, c = 8.550 Å), and is 8.1 Å thick, with its lowest 57% of atoms held and Al outermost. In rev-vdW-DF2 it had the lowest surface energy of 23 endings of 9 low-index faces that aren't polar, each in its smallest cell, at chemical potentials midway between those of the film's equilibria with its two neighbouring solids.", "dft": "Plane-wave PAW DFT in our DFT code. Each adsorbed fragment and each step was calculated alone on a slab about 11 to 14 Å wide. Learned potentials proposed poses and paths, and rev-vdW-DF2 gave the structures and the adsorbates' harmonic vibrations. r²SCAN+rVV10, optB88-vdW and RPBE are single points on those. optB88-vdW is close kin to rev-vdW-DF2, so their agreement shows little. RPBE has no dispersion, and can leave a molecule unbound on those structures, which acts as a false barrier to its landing, so its kinetics means little for bulky precursors.", "network": "The steps were listed by rule: the loss of each ligand, the scissions of small fragments, chosen transfers of H and of ligands, and the ways to volatile products. A step outside that list may be faster. A metal complex or silane that any of our cycles doses is taken only in the pose in which it lands, even where a step makes it on the face. Some have a form that is lower by 0.2 to about 2 eV, so such a step can be far too slow. No step here joins C* to C2*, which can matter. The co-reactant by itself runs on all this cycle's steps, which depend on the precursor's ligands, so its own deposit, and whether growth counts as self-limited, can differ greatly between cycles on one face.", "rates": "Harmonic transition-state theory, on the adsorbates' own modes less a saddle's lowest, with those under 50 cm⁻¹ raised to that, and ideal gases with their full entropy. There's no tunnelling, and equivalent paths count once. Diffusion and a molecule's landing in its adsorbed state are assumed to have no barrier. An atom joins or leaves a solid, with no barrier, as a bare adatom. On a flat face a lone one usually lies well above the solid, so the last ligand may leave more easily at a real step or island. A metal atom can also do so with one of the face's O, as at a kink, and in a further run with one halogen. Either can give etching, which may or may not be real. Where DFT's layers of a compound film's own elements, or of Al or Zn, gather into islands, atoms also pass straight between those and the solids, which can speed etching as well as growth, though a step's values are a lone adatom's. Other atoms first have to leave theirs.", "simulation": "Our own mean-field rate equations, with 15 sites a nm² and nothing fitted to measurements, ran from the clean face for up to 100 cycles. Residues can go on building up for thousands, so even a growth that isn't marked as still changing may later fall, or stop. By-products never return, one with a metal, Si or B but no C or H leaves no faster than its vapour pressure in that functional allows (where it isn't also a reactant, and the calculated solids and 100 Pa of O2 can make it up; RPBE's is often many powers of ten above the others', and can give false etching), and the face keeps its structure. In a cycle, residues stay on top and block the face, and a solid that their chemical potentials favour is only noted. The precursor was also run by itself, on the steps that all its cycles on this face share, and once more with its metal's carbides, nitrides, oxides and phosphides free to grow and one atomic layer of the film within reach. Any carbon of its own can also become graphite, with no barrier, in a third such run, and in no other. In those three its own O, and its N except on a nitride, are crowded as its other fragments are. No other solid has a surface of its own, so the model can miss the growth of an oxide that ends a real window. The cycles ended sooner only where they repeated exactly, or were very slow to integrate. Any others are marked as still changing if their deposit varied by over 5% plus 0.005 atoms a nm² in the last 30, unless they swing. A swing's mean can depend on the time steps. The metal and each calculated compound of the film's two elements can grow, with no barrier to nucleation or to mixing, though a bare metal atom reaches a compound only through its pure solid, and one atomic layer of the earlier film can react in each cycle, or in the whole of a reactant's run by itself. Many windows rest on that depth. Bare foreign adatoms that are under 1e-20 a site name no solid, unless the face also holds islands of them, or bare carbon chains.", "crowding": "A fragment's binding weakens as in DFT's layers of it, or of one with the same two or more atoms other than H, and steeply beyond the densest, which a small cell can make too sharp for a large ligand. Any other, and NH3, is raised by the layer's spreading pressure times its van der Waals footprint, and if it's volatile by at most its binding. Any attraction in DFT's layers is left out, unless single atoms gather into islands. A gas with a calculated vapour pressure counts as volatile above 1e-4 Pa, a sharp switch that can itself start or stop the growth. Only this cycle's own layers lend their curves, so another cycle on this face may crowd the same fragment differently. A molecule that may lie on top of the layer takes almost no room, so one that evaporates slowly can pile up past a layer. A metal complex's saddle is raised as its reactants are, and any other by the mean of its two sides. There are no hydrogen bonds between unlike species, so NH3 and H2O are hindered too much. In 5678 of our rev-vdW-DF2 calculations of a fragment or a saddle in a layer of another, made after this rule was chosen, the mean rise was 0.52 eV, and 0.80 eV by this rule, whose mean error was 0.50 eV (77% of the rises' mean size). 40% of those layers were of O, CO, Cl or F, and 75% on pure metals. A full layer can jam, since a step's products need their whole size in it, which can give a false lack of growth. Growth can be very sensitive to those sizes: making one residue 7% smaller cut one cycle's a hundredfold, and giving fragments that differ only in H their own sizes, in place of one, moved some onsets by over 200 K, in several functionals alike. The model also assumes that H crowds only H, that bare metal atoms crowd only each other, that a co-reactant's own O, N, halogen, Si, B, Al or Zn species crowd only each other (but for O beside a halide or oxide precursor), and that all the rest crowd each other. In DFT's layers those groups do crowd each other. The assumption stands in for a real layer's defects and for reactions on top of it, so the groups' amounts can add up to more than a real face holds. One further run has a single group."}, "checks_against_measurements": ["This model missed our pass mark against published processes (70% of each outcome right, and temperatures within 50 K, better than guessing their median and 75% in order). So did an earlier version, whose cases guided its changes. It ran at its own doses, on flat faces, and is fitted to no case, but wasn't built blind to any. Growth counted, self-limited or not, at any temperature that the paper tried, unless one foreign solid stayed favoured. The figures are rev-vdW-DF2's. Its new cases are too few for a pass. Of 6 processes that grew the metal, it grew it in 3, but all of those are just old cases with one more dose. In 6 that grew an oxide or a nitride, it grew no metal, but nothing else either. For 7 precursors, its temperatures of decomposition were a mean 219 K from the published ones (42% of the absolute temperature; +162 K with its sign), or 120 K (23%; +40 K) if their carbon can become graphite, against 85 K for guessing their median. Many of the published ones are only upper bounds, and one is disputed. On the old cases, which are no test of the changes, it grew the metal in 19 of the 24 that did (RPBE in 4, and rev-vdW-DF2 in 2 if every adsorbate crowds every other), and wrongly in 3 of the 11 that didn't. It was off by 78 K (16%; +58 K) in 18 lowest reported temperatures of growth, against 47 K for guessing, and by 267 K (50%; +255 K) in 8 of decomposition, or 126 K (24%; +37 K) with graphite, against 86 K. Temperatures outside 50 to 650 °C count as those ends, and without graphite 9 of the 15 precursors didn't decompose below 650 °C. Most of the processes that grew the metal burn the ligands of Ru, Rh or Ir, and none confirms the model's growth from a chloride, or of a silicide or an aluminide.", "Against the tabulated enthalpies of 26 whole reactions of 12 precursors (halides, carbonyls and RuO₄), for each molecule of precursor, the mean absolute error was 1.57 eV (47% of the mean size) in rev-vdW-DF2, 1.59 (47%) in r²SCAN+rVV10, 1.94 (57%) in optB88-vdW and 1.76 (52%) in RPBE. Every one was too far uphill in every method, so the methods' spread doesn't show this error. VASP repeated three of them in all but RPBE, and was a further 0.05 to 0.36 eV uphill (2% to 13% of the error). In rev-vdW-DF2, 93 differences between them of over 0.3 eV (5.1 on average) were 15% off, and 95% had the right sign. So rev-vdW-DF2 missed our pass mark (0.5 eV and 15%). For 3 that burn two precursors' ligands, the mean absolute error was 5.53 eV (8.9% of the mean size) in rev-vdW-DF2, 4.46 (7.1%) in r²SCAN+rVV10, 5.67 (9.1%) in optB88-vdW and 4.88 (7.8%) in RPBE. So rev-vdW-DF2 missed our pass mark (the same).", "Against 15 barriers of small molecules on Ru, Rh, Ir and NiAl, derived from measurements (three are those of functionals that match molecular beams, one of them RPBE), the mean absolute error was 0.41 eV (46% of the mean size) in rev-vdW-DF2, 0.50 (55%) in r²SCAN+rVV10, 0.35 (39%) in optB88-vdW and 0.16 (18%) in RPBE. On average rev-vdW-DF2 put the 7 from the gas 0.56 eV (77%) too low, the 5 splittings on the surface 0.29 eV (31%) too low and the 3 recombinations 0.28 eV (22%) too high. In rev-vdW-DF2, 29 differences between them of over 0.2 eV (0.87 on average) were 58% off, and 86% had the right sign. So rev-vdW-DF2 missed our pass mark (0.2 eV and 25%, with differences under 50% off and 85% right in sign). RPBE met it. Trends between faces are barely tested. No measured case had a halogen, a precursor or a large ligand, or was on Mo or a silicide.", "Against 9 binding energies of H, O and small molecules on Ru, Rh and Ir, derived from measurements, the mean absolute error was 0.33 eV (29% of the mean size) in rev-vdW-DF2, 0.49 (43%) in r²SCAN+rVV10, 0.33 (29%) in optB88-vdW and 0.29 (25%) in RPBE. In rev-vdW-DF2, all of them were too strong. RPBE's error is mostly that of NH₃ and two alkanes, which it binds too weakly or not at all. In rev-vdW-DF2, 7 differences between them of over 0.2 eV (0.61 on average) were 25% off, and 100% had the right sign. So rev-vdW-DF2 missed our pass mark (0.2 eV and 25%, with differences under 50% off and 85% right in sign). Trends between faces are barely tested. No measured case had a halogen, a precursor or a large ligand, or was on Mo or a compound."], "this_network": {"fragments": 55, "steps": {"with a saddle": 82, "with no saddle on their lowest proposed path": 2, "with an estimated top": 4, "dropped, since a fragment of theirs falls apart by itself": 1}, "layers": 11}, "how_steps_are_given": "Each functional's list is the reaction energy and the barrier (electronic, in eV), and log10 of the rate constant per second at 200, 300 and 400 °C. All are for the bare face, and count from reactants that lie apart, so crowding changes them. A rate is the constant times each reactant's coverage, and a landing's is for one site at its dose's pressure. The bonds and the prefactor are rev-vdW-DF2's, and the prefactor goes with the electronic barrier at 300 °C. The lists of fastest steps rank only scissions, chosen transfers and desorption, and not additions or most other reverse steps, which may be faster.", "cycle": {"simulation": "rev-vdW-DF2's at 400 °C", "outcome": "no growth of Al3Ta; the precursor by itself deposits more if its residues can form TaC", "route": "A closed route for one unit of film, which doesn't run at any useful rate. It's pieced together from the commonest steps in any of that simulation's cycles, with a preference for taking up a co-reactant and for ordinary by-products.", "net": {"reaction": "Ta(CH3)3Cl2(g) + 2 [AlCl3]2(g) + 5 H2(g) → Al3Ta(s) + Al(CH3)Cl2(g) + C2H4(g) + 12 HCl(g)", "electronic energy, and free energy at 200, 300 and 400 °C with each gas at 1 bar, in eV": {"rev-vdW-DF2": [13.21, 9.01, 8.18, 7.36], "r²SCAN+rVV10": [14.18, 9.98, 9.15, 8.33], "optB88-vdW": [14.37, 10.17, 9.34, 8.52], "RPBE": [12.09, 7.89, 7.06, 6.24]}, "agreement": "The functionals agree on the sign at 300 °C, where they differ by up to 2.28 eV, or 27% of its mean size.", "by_other_methods": {"about": "Enthalpy at 298 K, partly from measurement. The gases and the solid's free atoms are in each method, in Gaussians, with rev-vdW-DF2's vibrations. The atoms condense by their elements' measured enthalpies of sublimation (CRC Handbook, 2000), and a compound forms from its elements in rev-vdW-DF2. It has no spin–orbit coupling, whose lowering of a heavy atom would put deposition further downhill. No rate or simulation uses it. Against the tabulated enthalpies of 12 reductions of gaseous halides and oxides by H₂, the mean absolute error was 0.46 eV (20% of the mean size) in ωB97M-V, 0.55 (23%) in ωB97M(2) and 0.35 (15%) in CCSD(T). So ωB97M-V missed our pass mark (0.5 eV and 15%). On the 26 reactions by which the slabs' methods were checked, the mean absolute error was 0.72 eV (21% of the mean size) in ωB97M-V, 0.85 (25%) in ωB97M(2) and 0.32 (9.4%) in CCSD(T). On the 3 that burn ligands, the mean absolute error was 1.68 eV (2.7% of the mean size) in ωB97M-V, 1.68 (2.7%) in ωB97M(2) and 0.32 (2.1%) in CCSD(T) (on the 1 that gave a value). No scored case had Rh or Ir.", "enthalpy_at_25_°C_eV": {"CCSD(T)": 13.34, "ωB97M-V": 13.37, "ωB97M(2)": 13.54}}}, "doses": [{"dose": "Ta(CH3)3Cl2", "sum": "1/3 Al3Ta(s) + Ta(CH3)3Cl2(g) → 4/3 Ta(s) + Al(CH3)Cl2(g) + C2H4(g) + H2(g)", "steps": [{"step": "Ta(CH3)3Cl2(g) → Ta(CH3)3Cl2*", "rev-vdW-DF2": [-0.57, 0.0, 3.7, 3.6, 3.6], "r²SCAN+rVV10": [-0.56, 0.0, 3.7, 3.6, 3.6], "optB88-vdW": [-0.66, 0.0, 3.7, 3.6, 3.6], "RPBE": [-2.6, -2.1, -1.6]}, {"step": "Ta(CH3)3Cl2* → Ta(CH3)3Cl* + Cl*", "rev-vdW-DF2": [-1.81, 0.26, 9.2, 9.7, 10.0], "r²SCAN+rVV10": [-1.84, 0.36, 8.2, 8.8, 9.3], "optB88-vdW": [-1.64, 0.23, 9.5, 9.9, 10.2], "RPBE": [-1.04, 0.6, 5.6, 6.7, 7.4], "bonds_at_the_saddle": "Ta–Cl 3.30 Å", "log10_prefactor": 12.0}, {"step": "Ta(CH3)3Cl* → Ta(CH3)2Cl* + CH3*", "rev-vdW-DF2": [0.2, 0.64, 7.2, 8.3, 9.2], "r²SCAN+rVV10": [0.29, 0.72, 6.3, 7.7, 8.6], "optB88-vdW": [0.14, 0.57, 7.9, 8.9, 9.7], "RPBE": [-0.01, 0.52, 8.4, 9.4, 10.1], "bonds_at_the_saddle": "Ta–C 3.41 Å", "log10_prefactor": 14.0}, {"step": "Ta(CH3)2Cl* → Ta(CH3)Cl* + CH3*", "rev-vdW-DF2": [0.11, 0.57, 7.6, 8.7, 9.4], "r²SCAN+rVV10": [0.26, 0.63, 7.0, 8.2, 9.0], "optB88-vdW": [0.03, 0.52, 8.1, 9.1, 9.8], "RPBE": [-0.2, 0.39, 9.5, 10.2, 10.8], "bonds_at_the_saddle": "Ta–C 3.98 Å", "log10_prefactor": 13.7}, {"step": "Ta(CH3)Cl* → TaCl* + CH3*", "rev-vdW-DF2": [0.38, 0.78, 4.2, 5.6, 6.7], "r²SCAN+rVV10": [0.38, 0.81, 3.9, 5.4, 6.5], "optB88-vdW": [0.32, 0.75, 4.5, 5.9, 6.9], "RPBE": [0.17, 0.77, 4.4, 5.8, 6.8], "bonds_at_the_saddle": "Ta–C 3.33 Å", "log10_prefactor": 12.5}, {"step": "TaCl* → Ta* + Cl*", "rev-vdW-DF2": [0.77, 0.92, 2.5, 4.3, 5.5], "r²SCAN+rVV10": [1.04, 1.19, -0.3, 1.9, 3.5], "optB88-vdW": [0.77, 0.91, 2.7, 4.4, 5.6], "RPBE": [0.9, 1.05, 1.2, 3.1, 4.5], "bonds_at_the_saddle": "Ta–Cl 4.01 Å", "log10_prefactor": 12.4}, {"step": "CH3* → CH2* + H*", "times": "2", "rev-vdW-DF2": [0.58, 1.52, -2.6, 0.0, 1.8], "r²SCAN+rVV10": [1.48, -2.1, 0.3, 2.1], "optB88-vdW": [0.56, 1.65, -4.0, -1.2, 0.8], "RPBE": [0.72, 1.81, -5.6, -2.6, -0.4], "bonds_at_the_saddle": "C–H 1.67 Å", "log10_prefactor": 13.3}, {"step": "CH2* → CH* + H*", "times": "2", "rev-vdW-DF2": [0.64, 0.91, 4.9, 6.4, 7.4], "r²SCAN+rVV10": [0.69, 0.93, 4.8, 6.3, 7.4], "optB88-vdW": [0.64, 0.97, 4.3, 5.9, 7.0], "RPBE": [0.8, 1.09, 3.0, 4.8, 6.1], "bonds_at_the_saddle": "C–H 1.81 Å", "log10_prefactor": 14.4}, {"step": "2 CH* → C2H2*", "rev-vdW-DF2": [-0.13, 0.72, 5.7, 7.0, 7.9], "r²SCAN+rVV10": [-0.2, 0.7, 5.9, 7.2, 8.1], "optB88-vdW": [-0.04, 0.8, 4.8, 6.3, 7.3], "RPBE": [-0.25, 0.72, 5.7, 7.0, 8.0], "bonds_at_the_saddle": "C–C 2.04 Å", "log10_prefactor": 13.3}, {"step": "C2H2* + H* → CH2CH*", "rev-vdW-DF2": [-0.57, 0.4, 8.8, 9.6, 10.1], "r²SCAN+rVV10": [-0.63, 0.39, 8.9, 9.6, 10.1], "optB88-vdW": [-0.59, 0.47, 8.1, 9.0, 9.6], "RPBE": [-0.79, 0.44, 8.3, 9.2, 9.7], "bonds_at_the_saddle": "C–H 1.62 Å", "log10_prefactor": 13.1}, {"step": "CH2CH* + H* → C2H4*", "rev-vdW-DF2": [-0.54, 0.43, 8.1, 8.9, 9.4], "r²SCAN+rVV10": [0.44, 8.0, 8.8, 9.3], "optB88-vdW": [-0.56, 0.48, 7.5, 8.4, 9.0], "RPBE": [-0.6, 0.54, 6.9, 7.9, 8.6], "bonds_at_the_saddle": "C–H 1.53 Å", "log10_prefactor": 12.6}, {"step": "C2H4* → C2H4(g)", "rev-vdW-DF2": [0.63, 0.63, 10.1, 11.2, 11.9], "r²SCAN+rVV10": [0.6, 0.6, 10.4, 11.4, 12.1], "optB88-vdW": [0.68, 0.68, 9.6, 10.7, 11.5], "RPBE": [0.16, 0.16, 13.0, 13.1, 13.1], "log10_prefactor": 16.7}, {"step": "2 H* → H2*", "rev-vdW-DF2": [-0.18, 0.82, 4.8, 6.3, 7.4], "r²SCAN+rVV10": [-0.15, 0.85, 4.4, 6.0, 7.1], "optB88-vdW": [-0.17, 0.86, 4.4, 5.9, 7.1], "RPBE": [-0.28, 0.8, 5.0, 6.5, 7.5], "bonds_at_the_saddle": "H–H 1.22 Å", "log10_prefactor": 13.5}, {"step": "H2* → H2(g)", "rev-vdW-DF2": [0.06, 0.06, 11.6, 11.5, 11.5], "r²SCAN+rVV10": [0.05, 0.05, 11.6, 11.5, 11.5], "optB88-vdW": [0.07, 0.07, 11.5, 11.4, 11.4], "RPBE": [-0.01, 0.0, 12.3, 12.1, 12.0], "log10_prefactor": 12.0}, {"step": "Ta* → Ta(s)", "reaction_energy_eV": {"rev-vdW-DF2": -2.2, "r²SCAN+rVV10": -2.41, "optB88-vdW": -2.14, "RPBE": -2.03}}, {"step": "1/3 Al3Ta(s) → 1/3 Ta(s) + Al*", "reaction_energy_eV": {"rev-vdW-DF2": 0.67, "r²SCAN+rVV10": 0.83, "optB88-vdW": 0.65, "RPBE": 0.67}}, {"step": "Al* + Cl* → AlCl*", "rev-vdW-DF2": [0.28, 0.43, 8.1, 8.9, 9.4], "r²SCAN+rVV10": [0.22, 0.46, 7.7, 8.6, 9.2], "optB88-vdW": [0.26, 0.42, 8.1, 8.9, 9.5], "RPBE": [0.26, 0.37, 8.6, 9.3, 9.8], "bonds_at_the_saddle": "Al–Cl 2.26 Å", "log10_prefactor": 12.6}, {"step": "AlCl* + Cl* → AlCl2*", "rev-vdW-DF2": [-0.51, 0.0, 12.8, 12.7, 12.7], "r²SCAN+rVV10": [-0.61, 0.0, 13.0, 13.0, 13.0], "optB88-vdW": [0.0, 12.6, 12.6, 12.6], "RPBE": [-0.45, 0.02, 12.3, 12.4, 12.4], "bonds_at_the_saddle": "Al–Cl 3.12 Å", "log10_prefactor": 12.7}, {"step": "AlCl2* + CH3* → Al(CH3)Cl2*", "rev-vdW-DF2": [-0.65, 9.7, 10.1, 10.3], "r²SCAN+rVV10": [-0.75, 0.1, 10.7, 10.9, 11.0], "optB88-vdW": [-0.65, 0.23, 9.3, 9.7, 10.0], "RPBE": [-0.54, 0.32, 8.4, 9.0, 9.4], "bonds_at_the_saddle": "Al–C 3.55 Å", "log10_prefactor": 11.7}, {"step": "Al(CH3)Cl2* → Al(CH3)Cl2(g)", "rev-vdW-DF2": [2.01, 2.01, -3.6, 0.0, 2.5], "r²SCAN+rVV10": [2.15, 2.15, -5.0, -1.2, 1.5], "optB88-vdW": [2.0, 2.0, -3.4, 0.1, 2.6], "RPBE": [1.15, 1.15, 5.5, 7.5, 8.9], "log10_prefactor": 17.7}]}, {"dose": "AlCl3", "sum": "4/3 Ta(s) + 2 [AlCl3]2(g) → 4/3 Al3Ta(s) + 12 Cl*", "steps": [{"step": "[AlCl3]2(g) → 2 AlCl3*", "times": "2", "rev-vdW-DF2": [-3.37, 0.0, 4.6, 3.9, 2.5], "r²SCAN+rVV10": [-3.44, 0.0, 4.7, 4.5, 3.7], "optB88-vdW": [-3.31, 0.0, 4.7, 4.1, 2.8], "RPBE": [-1.99, 0.0, 2.6, 1.1, 0.0]}, {"step": "AlCl3* → AlCl2* + Cl*", "times": "4", "rev-vdW-DF2": [0.48, 0.54, 7.5, 8.5, 9.2], "r²SCAN+rVV10": [0.56, 0.63, 6.5, 7.7, 8.5], "optB88-vdW": [0.5, 0.54, 7.5, 8.5, 9.2], "RPBE": [0.39, 0.44, 8.5, 9.3, 9.9], "bonds_at_the_saddle": "Al–Cl 5.23 Å", "log10_prefactor": 13.2}, {"step": "AlCl2* → AlCl* + Cl*", "times": "4", "rev-vdW-DF2": [0.51, 0.51, 7.3, 8.2, 8.9], "r²SCAN+rVV10": [0.61, 0.61, 6.5, 7.7, 8.4], "optB88-vdW": [7.4, 8.3, 8.9], "RPBE": [0.45, 0.48, 7.5, 8.4, 9.0], "bonds_at_the_saddle": "Al–Cl 3.12 Å", "log10_prefactor": 12.7}, {"step": "AlCl* → Al* + Cl*", "times": "4", "rev-vdW-DF2": [-0.28, 0.15, 11.1, 11.4, 11.6], "r²SCAN+rVV10": [-0.22, 0.24, 10.2, 10.6, 10.9], "optB88-vdW": [-0.26, 0.16, 11.0, 11.3, 11.5], "RPBE": [-0.26, 0.11, 11.5, 11.7, 11.9], "bonds_at_the_saddle": "Al–Cl 2.26 Å", "log10_prefactor": 12.7}, {"step": "1/3 Ta(s) + Al* → 1/3 Al3Ta(s)", "times": "4", "reaction_energy_eV": {"rev-vdW-DF2": -0.67, "r²SCAN+rVV10": -0.83, "optB88-vdW": -0.65, "RPBE": -0.67}}]}, {"dose": "H2", "sum": "6 H2(g) + 12 Cl* → 12 HCl(g)", "steps": [{"step": "H2(g) → H2*", "times": "6", "rev-vdW-DF2": [-0.06, 0.0, 5.8, 5.7, 5.7], "r²SCAN+rVV10": [-0.05, 0.0, 5.8, 5.7, 5.7], "optB88-vdW": [-0.07, 0.0, 5.8, 5.7, 5.7], "RPBE": [0.01, 0.01, 5.8, 5.7, 5.7]}, {"step": "H2* → 2 H*", "times": "6", "rev-vdW-DF2": [0.18, 1.0, 0.3, 1.9, 3.0], "r²SCAN+rVV10": [0.15, 1.01, 0.1, 1.8, 3.0], "optB88-vdW": [0.17, 1.03, -0.1, 1.6, 2.8], "RPBE": [0.28, 1.08, -0.6, 1.2, 2.5], "bonds_at_the_saddle": "H–H 1.22 Å", "log10_prefactor": 10.7}, {"step": "Cl* + H* → HCl*", "times": "12", "rev-vdW-DF2": [1.28, 1.43, -1.0, 1.6, 3.4], "r²SCAN+rVV10": [1.33, 1.48, -1.6, 1.1, 3.0], "optB88-vdW": [1.34, 1.52, -2.0, 0.7, 2.7], "RPBE": [1.14, 1.4, -0.7, 1.8, 3.6], "bonds_at_the_saddle": "Cl–H 1.48 Å", "log10_prefactor": 14.1}, {"step": "HCl* → HCl(g)", "times": "12", "rev-vdW-DF2": [0.28, 0.28, 11.2, 11.6, 11.9], "r²SCAN+rVV10": [0.27, 0.27, 11.3, 11.7, 11.9], "optB88-vdW": [0.3, 0.3, 11.0, 11.4, 11.7], "RPBE": [0.05, 0.05, 13.0, 13.1, 13.1], "log10_prefactor": 14.1}]}]}, "competing_reactions": {"fastest_steps_of_each_reactant_and_ligand": {"Ta(CH3)3Cl2*": [{"step": "Ta(CH3)3Cl2* → Ta(CH3)3Cl2(g)", "rev-vdW-DF2": [0.57, 0.57, 11.2, 12.1, 12.7], "r²SCAN+rVV10": [0.56, 0.56, 11.2, 12.1, 12.7], "optB88-vdW": [0.66, 0.66, 10.2, 11.2, 12.0], "RPBE": [0.0, 13.0, 13.1, 13.1], "log10_prefactor": 17.1}, {"step": "Ta(CH3)3Cl2* + Al* → Ta(CH3)3Cl* + AlCl*", "note": "Its top isn't a converged saddle, but is held where a learned potential's was.", "rev-vdW-DF2": [-1.54, 0.12, 9.7, 9.9, 10.1], "r²SCAN+rVV10": [-1.62, 0.18, 9.0, 9.3, 9.6], "optB88-vdW": [-1.38, 0.09, 9.9, 10.1, 10.2], "RPBE": [-0.78, 0.44, 6.3, 7.1, 7.7], "log10_prefactor": 10.9}, {"step": "Ta(CH3)3Cl2* → Ta(CH3)3Cl* + Cl*", "values": "as above"}], "AlCl3*": [{"step": "AlCl3* → AlCl2* + Cl*", "values": "as above"}, {"step": "Ta(CH3)3Cl2* + AlCl3* → Ta(CH3)3Cl* + AlCl4*", "rev-vdW-DF2": [-1.65, 6.2, 7.1, 7.7], "r²SCAN+rVV10": [-1.67, 0.59, 5.1, 6.1, 6.9], "optB88-vdW": [-1.46, 0.48, 6.3, 7.1, 7.7], "RPBE": [-0.7, 1.1, -0.3, 1.7, 3.1], "bonds_at_the_saddle": "Ta–Cl 3.30 Å, Cl–Al 3.00 Å", "log10_prefactor": 11.4}, {"step": "AlCl3* → AlCl3(g)", "rev-vdW-DF2": [2.32, 2.32, -7.3, -3.2, -0.4], "r²SCAN+rVV10": [2.44, 2.44, -8.6, -4.3, -1.3], "optB88-vdW": [2.3, 2.3, -7.2, -3.1, -0.3], "RPBE": [1.45, 1.45, 1.9, 4.4, 6.1], "log10_prefactor": 17.1}], "H2*": [{"step": "H2* → H2(g)", "values": "as above"}, {"step": "H2* → 2 H*", "values": "as above"}, {"step": "H2* + Cl* → HCl* + H*", "rev-vdW-DF2": [1.46, 1.46, -4.3, -1.8, 0.0], "r²SCAN+rVV10": [1.48, 1.48, -4.7, -2.1, -0.3], "optB88-vdW": [1.51, 1.51, -4.9, -2.3, -0.4], "RPBE": [1.42, 1.46, -4.6, -2.0, -0.2], "bonds_at_the_saddle": "H–H 1.50 Å, H–Cl 1.35 Å", "log10_prefactor": 11.0}], "CH3*": [{"step": "CH3* → CH2* + H*", "values": "as above"}, {"step": "CH3* → CH3(g)", "rev-vdW-DF2": [2.13, 2.13, -6.2, -2.5, 0.1], "r²SCAN+rVV10": [1.94, 1.94, -4.2, -0.8, 1.5], "optB88-vdW": [2.14, 2.14, -6.3, -2.6, 0.0], "RPBE": [1.8, 1.8, -2.7, 0.4, 2.6], "log10_prefactor": 16.2}]}, "the_precursor_alone": {"about": "One dose and purge of the precursor on the clean face at 400 °C, in rev-vdW-DF2's simulation.", "gases_given_off_less_taken_up_per_nm2": {"H2(g)": 13, "C2H4(g)": 13, "Ta(CH3)3Cl2(g)": -11, "AlCl3(g)": 5.7, "CH3(g)": 2.6, "CH4(g)": 1.9, "HCl(g)": 1.8}, "left_on_each_nm2": {"Cl*": 1.6, "AlCl3*": 0.083}, "one_of_its_routes": "7/15 Al3Ta(s) + Ta(CH3)3Cl2(g) → 11/15 Ta2Al(s) + 2/3 AlCl3(g) + 3 CH3(g)", "steps": [{"step": "Ta(CH3)3Cl2(g) → Ta(CH3)3Cl2*", "values": "as above"}, {"step": "Ta(CH3)3Cl2* → Ta(CH3)3Cl* + Cl*", "values": "as above"}, {"step": "Ta(CH3)3Cl* → Ta(CH3)2Cl* + CH3*", "values": "as above"}, {"step": "Ta(CH3)2Cl* → Ta(CH3)Cl* + CH3*", "values": "as above"}, {"step": "CH3* → CH3(g)", "times": "3", "values": "as above"}, {"step": "Ta(CH3)Cl* + Cl* → Ta(CH3)Cl2*", "rev-vdW-DF2": [-0.23, 0.28, 9.2, 9.7, 10.1], "r²SCAN+rVV10": [-0.33, 0.25, 9.5, 10.0, 10.3], "optB88-vdW": [-0.18, 0.3, 9.0, 9.6, 10.0], "RPBE": [0.02, 0.41, 7.8, 8.6, 9.1], "bonds_at_the_saddle": "Ta–Cl 4.10 Å", "log10_prefactor": 12.2}, {"step": "Ta(CH3)Cl2* → TaCl2* + CH3*", "rev-vdW-DF2": [7.0, 8.2, 9.0], "r²SCAN+rVV10": [0.34, 0.68, 6.3, 7.6, 8.5], "optB88-vdW": [0.12, 0.59, 7.4, 8.5, 9.2], "RPBE": [-0.09, 0.47, 8.6, 9.5, 10.1], "bonds_at_the_saddle": "Ta–C 3.99 Å", "log10_prefactor": 13.6}, {"step": "TaCl2* → TaCl* + Cl*", "rev-vdW-DF2": [0.41, 0.68, 5.2, 6.4, 7.3], "r²SCAN+rVV10": [0.37, 0.75, 4.4, 5.8, 6.8], "optB88-vdW": [0.38, 0.64, 5.5, 6.7, 7.5], "RPBE": [0.24, 0.65, 5.5, 6.7, 7.5], "bonds_at_the_saddle": "Ta–Cl 3.67 Å", "log10_prefactor": 12.4}, {"step": "TaCl* → Ta* + Cl*", "values": "as above"}, {"step": "Ta* → Ta(s)", "values": "as above"}, {"step": "2/5 Al3Ta(s) → 1/5 Ta2Al(s) + Al*", "times": "7/6", "reaction_energy_eV": {"rev-vdW-DF2": 0.61, "r²SCAN+rVV10": 0.75, "optB88-vdW": 0.59, "RPBE": 0.6}}, {"step": "2 Ta(s) + Al* → Ta2Al(s)", "times": "1/2", "reaction_energy_eV": {"rev-vdW-DF2": -0.96, "r²SCAN+rVV10": -1.23, "optB88-vdW": -0.92, "RPBE": -1.01}}, {"step": "Al* + Cl* → AlCl*", "times": "2/3", "values": "as above"}, {"step": "AlCl* + Cl* → AlCl2*", "times": "2/3", "values": "as above"}, {"step": "AlCl2* + Cl* → AlCl3*", "times": "2/3", "rev-vdW-DF2": [-0.48, 0.06, 11.8, 11.9, 12.0], "r²SCAN+rVV10": [-0.56, 0.07, 11.7, 11.8, 11.9], "optB88-vdW": [-0.5, 0.04, 12.0, 12.1, 12.2], "RPBE": [-0.39, 0.05, 11.9, 12.0, 12.1], "bonds_at_the_saddle": "Al–Cl 5.23 Å", "log10_prefactor": 12.4}, {"step": "AlCl3* → AlCl3(g)", "times": "2/3", "values": "as above"}]}, "by_thermodynamics": {"about": "Each reactant's most favourable overall reaction by itself or with the film, whatever its rate, among the calculated solids and this network's gases, by rev-vdW-DF2's free energy at 300 °C.", "Ta(CH3)3Cl2": {"reaction": "10/13 Al3Ta(s) + Ta(CH3)3Cl2(g) → 0.4103 Al4C3(s) + 23/13 TaC(s) + 1/3 [AlCl3]2(g) + 9/2 H2(g)", "electronic energy, and free energy at 200, 300 and 400 °C with each gas at 1 bar, in eV": {"rev-vdW-DF2": [-2.24, -4.82, -5.19, -5.57], "r²SCAN+rVV10": [-1.92, -4.5, -4.87, -5.25], "optB88-vdW": [-2.36, -4.95, -5.32, -5.69], "RPBE": [-0.74, -3.33, -3.7, -4.07]}, "agreement": "The functionals agree on the sign at 300 °C, where they differ by up to 1.62 eV, or 34% of its mean size."}, "AlCl3": {"reaction": "AlCl3(g) → 1/2 [AlCl3]2(g)", "electronic energy, and free energy at 200, 300 and 400 °C with each gas at 1 bar, in eV": {"rev-vdW-DF2": [-0.63, -0.22, -0.14, -0.06], "r²SCAN+rVV10": [-0.72, -0.3, -0.23, -0.15], "optB88-vdW": [-0.65, -0.24, -0.16, -0.08], "RPBE": [-0.46, -0.05, 0.03, 0.11]}, "agreement": "The functionals disagree on the sign at 300 °C, where they differ by up to 0.26 eV, or 186% of its mean size."}, "H2": "none"}, "decomposition_in_the_gas": {"method": "Single points in Gaussian bases in our DFT code, on PBE0-D3(BJ) structures, for the single steps that a search with the learned potential OrbMol-v2 found likeliest. Saddles have transition-state theory's rates, and bonds that break without one a ceiling, from rejoining at every collision. The rates are for 10 Pa of the vapour in 100 Pa of N2, and are forward ones alone, so less is lost where the products rejoin. Surfaces, chains and routes of several steps aren't counted, and can be far faster. Against 5 measured rates of silanes' and aluminium alkyls' eliminations at high pressure, the rates were off by a mean factor of 18.1 in ωB97M-V, 19.8 in PBE0-D3(BJ) and 86.0 in r²SCAN-D4. As free-energy barriers, in ωB97M-V, 8 differences between them of over 0.2 eV (0.68 on average) were 29% off, and 100% had the right sign. So ωB97M-V missed our pass mark (tenfold, with differences under 50% off and 85% right in sign). No transition metal's rate was checked, nor the slowing at low pressure. These rates aren't in the simulation.", "Ta(CH3)3Cl2": {"fastest_at_400_°C": "Ta(CH3)3Cl2 → Ta(CH2)(CH3)Cl2 + CH4", "doubts": ["The total lacks Ta(CH3)3Cl2 → Ta(CH3)Cl2 + C2H6, which has no rate but may be faster."], "log10 of the calculated channels' forward rate per second at 200, 300 and 400 °C": {"ωB97M-V": [-5.2, -1.8, 0.7], "PBE0-D3(BJ)": [-3.7, -0.6, 1.6], "r²SCAN-D4": [-3.6, -0.5, 1.7], "ωB97M(2)": [-4.0, -0.9, 1.4], "CCSD(T)": [-3.5, -0.4, 1.7]}}, "AlCl3": {"fastest_at_400_°C": "AlCl3 → AlCl2 + Cl", "log10 of a ceiling on the calculated channels' forward rate per second at 200, 300 and 400 °C": {"ωB97M-V": [-40.4, -30.4, -24.0], "PBE0-D3(BJ)": [-38.6, -28.8, -22.6], "r²SCAN-D4": [-38.8, -29.1, -22.9], "ωB97M(2)": [-39.3, -29.6, -23.4], "CCSD(T)": [-39.3, -29.6, -23.4]}, "notes_on_the_results": {"doubts": ["The splitting of Al2Cl6 isn't counted as decomposition. In ωB97M-V, 0.134% of the formula units in 10 Pa are single AlCl3 at 100 °C, and 99.8% at 400 °C. The total lacks their reactions with each other, and the oligomers' own channels."]}}, "H2": {"fastest_at_400_°C": "H2 → 2 H", "log10 of a ceiling on the calculated channels' forward rate per second at 200, 300 and 400 °C": {"ωB97M-V": [-39.8, -31.6, -25.8], "PBE0-D3(BJ)": [-38.0, -30.1, -24.5], "r²SCAN-D4": [-39.4, -31.3, -25.6], "ωB97M(2)": [-39.8, -31.6, -25.8], "CCSD(T)": [-40.2, -31.9, -26.1]}}}}, "simulated_growth": {"about": "Simulated every 25 °C. Growth is the metal's atoms a nm² in the last cycle, and counts from 0.15. It's unlimited, as in chemical vapour deposition, if it's over 30 or if a dose of the precursor by itself still deposits over a quarter as much after 200 to 1,900 s of it, on the shared steps, which lack any traps or routes that this cycle's add. That deposit may then still be changing, by tenfold or more. What one reactant deposits otherwise is named at about that share, and etching is a net loss of the metal. Such rates assume an endless supply of gas. Self-limited growth needn't be saturated, since the cycle may clear the residues that stop a reactant by itself. A window is where growth is self-limited, the metal's share of the deposit is within 9 at.% of the film's, the precursor doesn't go on depositing with its residues, and no foreign solid is named. One is named only if it's favoured at the end of every dose (in unlimited growth, of the precursor's), among the elements and the incomplete set of compounds, nearly all binary, that were calculated. The face also has to hold over one atom a nm² of each of its foreign elements, even if only in whole ligands, so a solid may be favoured within a window too. Of several, the one that gains most for each of its atoms is named, though another may be more stable. Where the cycles swing, and no solid passes that test in all of them, one that passes it in over half of them is named. All four functionals put every checked deposition from a halide, a carbonyl or RuO4 too far uphill, by about half of its enthalpy's mean size, so a lack of growth, or etching, may be false even where they agree.", "doubt": "Any metal from the precursor by itself grows at this compound face's rates, though it would soon cover the face, so such growth may be false. The precursor's carbon has no sink in the model's main runs, so any that stays shuts the face, and limits the growth by assumption. A lack of deposition by the precursor alone, or a window's upper end, is therefore no sign that it's stable. In the other limit, if its carbon can also become graphite with no barrier, which may be too easy, the precursor alone first goes on depositing at 350 °C in rev-vdW-DF2. Only bare C atoms and chains become graphite, so any other fragments can jam the face, and delay that by over 100 K. Near or below the simulated amounts of Cl*, DFT's layers rebuild the face or react, so their saturation is unsure, and a real face may go on reacting.", "rev-vdW-DF2": {"outcomes": {"50 to 350 °C": "no growth of Al3Ta", "375 to 425 °C": "no growth of Al3Ta; the precursor by itself deposits more if its residues can form TaC", "450 °C": "no growth of Al3Ta", "475 °C": "etching", "500 °C": "no growth of Al3Ta", "525 to 600 °C": "unlimited growth, off the film's composition", "625 °C": "unlimited growth, off the film's composition; the precursor by itself deposits more if its residues can form TaC", "650 °C": "etching; a dose converts or removes nearly all of the main solid within reach, so the amounts may depend on that assumed depth; the precursor by itself deposits more if its residues can form TaC"}, "°C": [100, 150, 200, 250, 300, 350, 400], "Ta in a cycle": [0, 0, 0, 0, 0, 0, 0], "Al in a cycle": [0, 0, 0, 0, 0, 0, -0.01], "Ta from the precursor alone, with no sink for its carbon": [0, 0, 0.019, 0.0088, 0.028, 0.98], "the same if its residues can form solids": [0, 0, 0.019, 0.0088, 0.028, 0.17, 1.2], "Ta from the precursor alone, if its residues can form solids, and its carbon graphite, with no barrier": [0, 0, 0.03, 0.0088, 0.029, 0.24, 1.5], "still_changing_in_the_last_cycle": "225 °C", "earlier_cycles_that_did_grow_where_the_last_doesn't,_if_ten_or_more": {"200 °C": 21}, "C left in broken ligands by its first dose": [0.018, 0, 0, 0.009], "at_400_°C_where_the_cycles_give_no_growth": {"left_on_each_nm2": {"Cl*": 8.1, "AlCl4*": 0.35}, "most_limiting_step": "H2* → 2 H*, in the dose and purge of H2. Its barrier on the bare face is 1.00 eV. Made ten times faster both ways, it raises the growth a few cycles later from -0.0035 to 0.076, the most of 22 tried that pile up no residue. Over the last 20 of 200 more cycles the mean growth is 0.076 with that haste, and -0.0035 without."}}, "r²SCAN+rVV10": {"outcomes": {"50 to 350 °C": "no growth of Al3Ta", "375 to 625 °C": "self-limited growth, off the film's composition", "650 °C": "no growth of Al3Ta; the precursor by itself deposits more if its residues can form TaC"}, "°C": [100, 150, 200, 250, 300, 350, 400], "Ta in a cycle": [0, 0, 0, 0.02, 0, 0.11, 0.7], "Al in a cycle": [0, 0, 0, -0.036, 0, 0.044, 0], "Ta from the precursor alone, with no sink for its carbon": [0, 0, 0.007, 0.024, 0.011, 0.0085, 0.026], "Ta from the precursor alone, if its residues can form solids, and its carbon graphite, with no barrier": [0, 0, 0.024, 0.014, 0.0086, 0.029], "earlier_cycles_that_did_grow_where_the_last_doesn't,_if_ten_or_more": {"275 °C": 21}, "where_the_layer_swings_from_cycle_to_cycle_so_that_the_last_ones'_mean_is_given": "650 °C", "C left in broken ligands by its first dose": [0.012, 0, 0, 0], "at_350_°C_where_the_cycles_give_no_growth": {"left_on_each_nm2": {"Cl*": 1.8, "AlCl3*": 1.4, "TaCl4*": 0.74}, "most_limiting_step": "Ta(CH3)3Cl2* → Ta(CH3)3Cl* + Cl*, in the dose and purge of Ta(CH3)3Cl2. Its barrier on the bare face is 0.36 eV. Made ten times faster both ways, it raises the growth a few cycles later from 0.11 to 1.2, the most of 19 tried that pile up no residue. Over the last 20 of 200 more cycles the mean growth is 1.2 with that haste, and 0.11 without."}}, "optB88-vdW": {"outcomes": {"50 to 500 °C": "no growth of Al3Ta", "525 to 550 °C": "unlimited growth, off the film's composition", "575 °C": "etching", "600 to 650 °C": "etching; a dose converts or removes nearly all of the main solid within reach, so the amounts may depend on that assumed depth; the precursor by itself deposits more if its residues can form Ta2C"}, "°C": [100, 150, 200, 250, 300, 350, 400], "Ta in a cycle": [0, 0.0088, 0, 0, 0, 0, 0], "Al in a cycle": [0, -0.016, -0.0052, 0, 0, 0, -0.008], "Ta from the precursor alone, with no sink for its carbon": [0, 0, 0.021, 0.021, 0.053, 0.17, 0.57], "Ta from the precursor alone, if its residues can form solids, and its carbon graphite, with no barrier": [0, 0, 0.02, 0.021, 0.053, 0.18, 0.58], "earlier_cycles_that_did_grow_where_the_last_doesn't,_if_ten_or_more": {"175 °C": 15}, "C left in broken ligands by its first dose": [0.011, 0.01, 0.0088], "at_400_°C_where_the_cycles_give_no_growth": {"left_on_each_nm2": {"Cl*": 8.7, "AlCl4*": 0.76}, "most_limiting_step": "H2* → 2 H*, in the dose and purge of H2. Its barrier on the bare face is 1.03 eV. Made ten times faster both ways, it raises the growth a few cycles later from -0.0027 to 0.038, the most of 19 tried that pile up no residue. Over the last 20 of 200 more cycles the mean growth is 0.038 with that haste, and -0.0027 without."}}, "RPBE": {"outcomes": {"50 to 400 °C": "no growth of Al3Ta", "425 to 475 °C": "etching", "500 to 650 °C": "etching; a dose converts or removes nearly all of the main solid within reach, so the amounts may depend on that assumed depth"}, "°C": [100, 150, 200, 250, 300, 350, 400], "Ta in a cycle": [0, 0, 0, 0, 0, -0.0081, -0.11], "Al in a cycle": [0, 0, -0.06, -0.0096, -0.0068, -0.024, -0.32], "Ta from the precursor alone, with no sink for its carbon": [0, 0, 0, 0, 0, 0, 0], "Ta from the precursor alone, if its residues can form solids, and its carbon graphite, with no barrier": [0, 0, 0, 0, 0, 0, 0], "still_changing_in_the_last_cycle": "225 and 300 °C", "where_the_film_loses_almost_only_Al,_which_can't_last": "175 to 200 and 250 to 275 °C", "C left in broken ligands by its first dose": [0, 0, 0, 0, 0, 0, 0], "at_400_°C_where_the_cycles_give_no_growth": {"left_on_each_nm2": {"Cl*": 3.7}}}, "rev-vdW-DF2, if every adsorbate crowds every other": {"50 to 225 °C": "no growth of Al3Ta", "250 to 350 °C": "self-limited growth, off the film's composition", "375 °C": "unlimited growth, off the film's composition", "400 to 450 °C": "no growth of Al3Ta; the precursor by itself deposits more if its residues can form TaC", "475 °C": "etching; the precursor by itself deposits more if its residues can form TaC", "500 °C": "etching", "525 to 600 °C": "unlimited growth, off the film's composition", "625 °C": "unlimited growth, off the film's composition; the precursor by itself deposits more if its residues can form TaC", "650 °C": "etching; a dose converts or removes nearly all of the main solid within reach, so the amounts may depend on that assumed depth; the precursor by itself deposits more if its residues can form TaC"}, "rev-vdW-DF2, if a metal atom can join or leave the film with one halogen, as at a kink": {"50 to 350 °C": "no growth of Al3Ta", "375 °C": "etching", "400 to 425 °C": "etching; the precursor by itself deposits more if its residues can form TaC", "450 °C": "etching", "475 to 600 °C": "etching; a dose converts or removes nearly all of the main solid within reach, so the amounts may depend on that assumed depth", "625 to 650 °C": "etching; a dose converts or removes nearly all of the main solid within reach, so the amounts may depend on that assumed depth; the precursor by itself deposits more if its residues can form TaC"}}, "one_simulated_cycle": {"about": "Cycle 98 of rev-vdW-DF2's simulation at 400 °C, on each nm². Only the largest amounts are given.", "doses": [{"dose": "Ta(CH3)3Cl2", "gases_given_off_less_taken_up": {"AlCl3(g)": 0.08, "CH3(g)": 0.057, "TaCl5(g)": 0.021, "Ta(CH3)3Cl2(g)": -0.02, "HCl(g)": 0.0095}, "left_after_its_purge": {"Cl*": 8.1, "AlCl4*": 0.28}, "change_in_solids": {}}, {"dose": "AlCl3", "gases_given_off_less_taken_up": {"AlCl3(g)": -0.73, "AlCl(g)": 0.34, "[AlCl3]2(g)": -0.019}, "left_after_its_purge": {"Cl*": 8.3, "AlCl4*": 0.7}, "change_in_solids": {}}, {"dose": "H2", "gases_given_off_less_taken_up": {"HCl(g)": 0.55, "AlCl3(g)": 0.36, "H2(g)": -0.28}, "left_after_its_purge": {"Cl*": 8.1, "AlCl4*": 0.35}, "change_in_solids": {}}]}, "simulated_window_up_to_400_°C": {"rev-vdW-DF2": "none", "r²SCAN+rVV10": "none", "optB88-vdW": "none", "RPBE": "none", "agreement": "No functional has one.", "rev-vdW-DF2, if every adsorbate crowds every other": "none", "rev-vdW-DF2, if a metal atom can join or leave the film with one halogen, as at a kink": "none", "self-limited growth, without the window's other conditions": {"rev-vdW-DF2": "none", "r²SCAN+rVV10": "375 to 400 °C", "optB88-vdW": "none", "RPBE": "none"}}}